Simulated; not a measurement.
{"formula": "RbNaOsCl6", "space_group": "C2", "property": "band gap", "method": {"name": "HSE06, without phonons or spin–orbit coupling", "program": "dft", "known_error": "In our one test on a magnet of a 4d or 5d metal HSE06's gap was about 2 eV wider than the measured one, and in 44 magnetic insulators of 3d metals it missed by 0.7 eV on average."}, "notes": ["Whether the gap is direct is judged in the zone of the magnetic cell, which is twice as large as the crystal's primitive cell and folds its bands.", "Spin–orbit coupling, which is left out, may change this gap.", "The remaining notes are on the crystal's structure and ground state.", "The magnetic orders were compared without spin–orbit coupling, which is strong on Os, and can change which is lowest.", "r²SCAN+rVV10 can choose the wrong magnetic order, or give one to a crystal that really has none."], "caution": "The crystal's structure or ground state is in some doubt; see the notes after the results.", "structure": {"cell": {"a": 6.918, "b": 11.239, "c": 6.883, "beta": 91.54}, "sites": [["Rb", "2a", 0, 0, 0], ["Na", "2b", 0, 0.6831, 0.5], ["Os", "2b", 0, 0.3348, 0.5], ["Cl", "4c", 0.146, 0.484, 0.6888], ["Cl", "4c", 0.1576, 0.1915, 0.692], ["Cl", "4c", 0.2401, 0.8289, 0.7137]], "relaxed_in": "r²SCAN+rVV10", "starting_structure": "a calculated one from the Alexandria database"}, "values": {"band_gap_eV": 1.65, "gap_type": "indirect, but nearly direct", "least_direct_gap_eV": 1.67, "band_gap_with_spin_orbit_eV": null}, "ground_state": {"method": "r²SCAN+rVV10", "program": "dft", "energy_above_hull_meV_per_atom": 75, "band_gap_eV": 0.49, "band_gap_with_spin_orbit_eV": 0.5, "magnetic_order": "antiferromagnetic"}, "notes_on_the_results": {"notes": ["HSE06 with spin–orbit coupling isn't set up here for magnets. The change that the coupling makes in r²SCAN+rVV10 would leave a gap of 1.66 eV, but what it does to this partly filled shell there needn't hold in HSE06.", "The remaining notes are on the crystal's structure and ground state.", "The crystal's relaxation began in space group P312 with 9 atoms in the primitive cell, and didn't keep that symmetry.", "By the formula's charges, its Os has four 5d electrons, and in an octahedron spin–orbit coupling usually leaves such an ion with no moment (J = 0). So the real crystal may well have no moments on Os, and no order of them. In our tests K₂OsBr₆ and Ba₂YIrO₆ kept their moments even with the coupling, though both are really non-magnetic (Warzanowski et al., doi:10.1103/PhysRevB.108.125120, 2023; and Hammerath et al., arXiv:1707.06027, 2017)."]}, "run_times": {"this_property": ["HSE06 single point with band energies (18 atoms, 18 k-points, bands at 5 k-points, spin-polarised): 1.9 min on 16 vCPUs (Intel Xeon)."]}}